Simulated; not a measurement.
{"formula": "SeO2", "space_group": "P2_12_12_1", "property": "Seebeck coefficient against doping and temperature", "of": {"carriers": "holes"}, "method": {"name": "Boltzmann equation at a constant relaxation time, on HSE06's bands with spin–orbit coupling, as our own script fitted them to its levels and r²SCAN's", "program": "The DFT code and BoltzTraP2 26.3.1", "known_error": "In our only tests with gaps over 1 eV in r²SCAN, on three oxides and TiCoSb, whose gaps reach 2.2 eV, it fell short of all 14 measured coefficients, typically by a third. Our checks add no k-points between the lines that a note describes, so a value can occasionally be off by several times what they show, above all where many bands cross near an edge, as in a supercell."}, "notes": ["Each mass is that of one parabolic band with as many holes and the same conductivity or Seebeck coefficient.", "The values without an axis are for grains of all orientations side by side.", "While one sign of carrier conducts, the coefficient depends on how the relaxation time changes with energy, and not on its length. The second set of values has scattering in proportion to the density of states, which in doped crystals missed measurements by more, nearly always falling short, and sometimes had the wrong sign.", "Doping only moves the Fermi level in the static crystal's bands, which is crude at 10²¹ per cm³. Phonon drag and polarons are left out, and whether the crystal can be so doped or so heated isn't calculated.", "The remaining notes are on the crystal's structure and ground state.", "The gap in r²SCAN+rVV10 is typically 20 to 30% too narrow, by our tests."], "caution": "Some of these results are doubtful; see the notes after them.", "structure": {"cell": {"a": 4.285, "b": 4.993, "c": 8.026}, "sites": [["Se", "4a", 0.1718, 0.0676, 0.4024], ["O", "4a", 0.1959, 0.1971, 0.2174], ["O", "4a", 0.2203, 0.6386, 0.0334]], "relaxed_in": "r²SCAN+rVV10", "starting_structure": "a calculated one from the Alexandria database"}, "values": {"net_doping_per_cm3": [1e+18, 1e+19, 1e+20, 1e+21], "seebeck_coefficient_microvolt_per_K": {"300 K": [809, 611, 412, 212], "600 K": [859, 661, 462, 262], "900 K": [876, 678, 479, 278]}, "seebeck_coefficient_with_scattering_by_density_of_states_microvolt_per_K": {"300 K": [803, 604, 406, 203], "600 K": [845, 646, 448, 247], "900 K": [870, 672, 473, 274]}, "seebeck_coefficient_by_axis_microvolt_per_K": {"a": {"300 K": [787, 589, 390, 191], "600 K": [836, 638, 439, 239], "900 K": [857, 658, 460, 260]}, "b": {"300 K": [800, 602, 403, 203], "600 K": [853, 654, 456, 257], "900 K": [875, 677, 478, 279]}, "c": {"300 K": [824, 625, 427, 226], "600 K": [870, 672, 473, 272], "900 K": [883, 684, 486, 284]}}, "conductivity_over_relaxation_time_1e18_per_ohm_m_s": {"300 K": [0.0045, 0.045, 0.45, 4.7], "600 K": [0.005, 0.05, 0.5, 5.1], "900 K": [0.0049, 0.049, 0.49, 4.8]}, "conductivity_over_relaxation_time_by_axis_1e18_per_ohm_m_s": {"a": {"300 K": [0.0037, 0.037, 0.37, 3.7], "600 K": [0.0034, 0.034, 0.34, 3.3], "900 K": [0.003, 0.03, 0.3, 2.9]}, "b": {"300 K": [0.0026, 0.026, 0.26, 2.7], "600 K": [0.0027, 0.027, 0.27, 2.8], "900 K": [0.0026, 0.026, 0.26, 2.6]}, "c": {"300 K": [0.0071, 0.072, 0.72, 7.8], "600 K": [0.0089, 0.089, 0.9, 9.2], "900 K": [0.009, 0.09, 0.9, 9.0]}}, "fermi_level_below_the_valence_band_top_eV": {"300 K": [-0.18, -0.12, -0.06, 0.01], "600 K": [-0.4, -0.28, -0.17, -0.04], "900 K": [-0.64, -0.46, -0.28, -0.1]}, "conductivity_mass_in_electron_masses": {"300 K": [6.3, 6.3, 6.3, 6.0], "600 K": [5.6, 5.6, 5.6, 5.5], "900 K": [5.8, 5.8, 5.8, 5.8]}, "seebeck_mass_in_electron_masses": {"300 K": [12, 12, 11, 11], "600 K": [8.5, 8.5, 8.5, 8.1], "900 K": [6.5, 6.4, 6.4, 6.2]}, "highest_power_factor_over_relaxation_time_1e10_W_per_m_K2_s": {"300 K": 21, "600 K": 35, "900 K": 38}, "doping_at_that_power_factor_per_cm3": {"300 K": 1e+21, "600 K": 1e+21, "900 K": 1e+21}, "seebeck_coefficient_at_that_power_factor_microvolt_per_K": {"300 K": 212, "600 K": 262, "900 K": 278}, "gap_of_these_bands_eV": 4.75}, "ground_state": {"method": "r²SCAN+rVV10", "program": "dft", "energy_above_hull_meV_per_atom": 20, "magnetic_order": "none"}, "notes_on_the_results": {"notes": ["The holes are so heavy that they may hop rather than move in bands, which the calculation assumes.", "The bands are r²SCAN's, corrected by a fit to HSE06's own levels at 41 k-points. Near the edges the fit misses a point that is left out of it by about 5 meV, on average.", "The bands have a gap of 4.75 eV, against a gap of 3.77 eV in r²SCAN with spin–orbit coupling.", "Within 0.3 eV of their top, the valence bands have maxima at a point near k = (0.18, 0.01, 0.06) (one valley, in one spin–orbit branch), at a point near k = (0.12, 0, 0) (one valley, in one spin–orbit branch, 0.01 eV lower), at the zone-boundary point k = (0, 0.5, 0) (one valley, 0.06 eV lower), at the zone-boundary point k = (0, 0, 0.5) (one valley, 0.07 eV lower) and further off at other points. Here k is in the reciprocal axes of the conventional cell. Valleys with a barrier of under 15 meV between them count as one. Where the coupling parts the spins, a valley that is named for a point may lie beside it. Where two bands cross, the interpolation can make the crossing look like a valley.", "The sums count the calculated bands' states within 1.2 eV of the band edges, with BoltzTraP2's limit on the Fermi function's argument (fd._FD_XMAX) set to 60. For the second set, our script finds the mean squared velocity at each energy in bins of 0.005 meV, on up to eight randomly shifted k-meshes.", "BoltzTraP2 interpolated the bands from 745 k-points that symmetry leaves distinct, and misses further points near the edges by about 1 meV. The crystal's lattice planes lie up to 8.0 Å apart, so each k-point near a band edge was put on a line of 16 across the zone, at right angles to those planes. As a check, the sums were repeated with lines of half as many, and with a Fourier series that is smoother from one line to the next, each time with other random shifts. That changes the given tables of Seebeck coefficients and conductivities by 2% or less, with a coefficient's size taken as at least 86 μV/K and at most 500.", "The highest power factor is sought among the dopings of 10¹⁷ to 10²¹ per cm³ that give the coefficient the carriers' own sign, and leave the Fermi level within 0.5 eV of the gap. At 300, 600 and 900 K it is still rising at one of those limits.", "The remaining notes are on the crystal's structure and ground state.", "The crystal lies 20 meV per atom above another structure of this formula, a measured one (COD 9008418) in space group P4_2/mbc."]}, "run_times": {"this_property": ["r²SCAN single point, 2 runs (12 atoms): 10 s (72 k-points) and 19 s (224 k-points) on 4 vCPUs (AMD EPYC).", "r²SCAN single point with band energies, 4 runs (12 atoms, 72 k-points): from 9 s (bands at 10 k-points) to 33 s (bands at 89 k-points) on 4 vCPUs (AMD EPYC), summing to 75 s.", "r²SCAN+SOC single point with band energies, 7 runs (12 atoms, 72 k-points): from 9 s (bands at 10 k-points) to 31 s (bands at 110 k-points) on 16 vCPUs, summing to 2.0 min.", "Gaussian-process model of a hybrid's correction to the bands, 3 runs: 2 s each on 4 vCPUs (AMD EPYC), summing to 6 s.", "HSE06+SOC single point with band energies, 2 runs (12 atoms, 24 k-points, light settings): 81 s (bands at 13 k-points) and 2.3 min (bands at 18 k-points) on 16 vCPUs (AMD EPYC).", "r²SCAN+SOC single point with band energies, 4 runs (12 atoms, 72 k-points): from 67 s (bands at 125 k-points) to 4.4 min (bands at 126 k-points) on 16 vCPUs (Intel Xeon), summing to 9.5 min.", "BoltzTraP2, band interpolation and Boltzmann transport, 3 runs (12 atoms, 24 bands): from 53 s (745 irreducible k-points) to 60 s (465 irreducible k-points) on 4 vCPUs (AMD EPYC), summing to 2.8 min.", "BoltzTraP2, band interpolation and search for valleys (12 atoms, 24 bands, 248 irreducible k-points): 4 s on 4 vCPUs (AMD EPYC).", "Together these used 4.4 vCPU-hours."]}}